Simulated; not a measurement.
{"formula": "SrSn(PO4)2", "space_group": "C2/c", "property": "point defect", "of": {"defect": "Sn on Sr's site"}, "method": {"name": "r²SCAN supercell at one k-point, searched from several starting structures in PBEsol, relaxed in VASP, given its energies by single points in our DFT code, corrected for its size, and set against HSE06's band edges", "program": "VASP 6.6.1 for the supercells' structures, with our DFT code for their energies, our DFT code for the band edges and the permittivity, and pydefect 0.10.1 for the correction", "known_error": "This sort of defect wasn't checked systematically, but donors' levels deeper than 0.1 eV were 0.4 eV from measured ones on average, and anion vacancies' 0.6 eV; formation energies were 0.5 eV off for Schottky and Frenkel pairs, nearly all in halides, and a like calculation of neutral oxygen vacancies was 0.8 eV off. All those tests but the oxygen vacancies' had VASP's energies for the supercells, and not our DFT code's. The cells weren't relaxed again in our DFT code, which would usually change the energies only slightly. A capture's relaxation and emission peak are more sensitive to that."}, "notes": ["Charges from +2 to 0 were calculated, in a supercell of 96 atoms whose images lie 9.7 Å apart. There, at one mean-value k-point, away from Γ, VASP relaxed twelve defect structures with PBEsol, and then, with r²SCAN, the best at each charge that the defect held. A relaxation stops, often at its first step in the second functional, once it is predicted to gain under 4 meV more in the first or 8 meV in the second, and that gain is counted. One that runs out of steps may have up to 50 meV left. The size correction (after Kumagai and Oba) uses a static permittivity of 6.5 to 9.5 by axis.", "The remaining notes are on the crystal's structure and ground state.", "The gap in r²SCAN is typically 20 to 30% too narrow, by our tests."], "caution": "Some of these results are doubtful; see the notes after them.", "values": {"host_band_gap_eV": 5.83, "stable_charges": [2, 1, 0], "further_charges_may_be_stable": true, "transition_levels": [{"charges": "+2/+1", "above_valence_band_eV": 1.5, "below_conduction_band_eV": 4.33}, {"charges": "+1/0", "above_valence_band_eV": 1.53, "below_conduction_band_eV": 4.3}], "formation_energy_with_fermi_level_at_valence_band_top_eV": {"+2": -2.57, "+1": -1.07, "0": 0.46}, "formation_energy_with_fermi_level_in_mid_gap_eV": 0.46, "growth_for_these_energies": {"favours_the_defect": "most", "chemical_potentials_from_elements_at_0_K_eV": {"Sn": -0.3, "Sr": -5.65}, "in_equilibrium_with": ["solid SnPO₄ (structure by analogy)"]}, "opposite_growth": {"chemical_potentials_from_elements_at_0_K_eV": {"Sn": -3.45, "Sr": -6.85}, "in_equilibrium_with": ["O₂ gas at 1000 K and 1 bar", "solid Sr₂P₂O₇ from the Materials Project"], "adds_to_formation_energy_eV": 1.94}, "unpaired_electrons": {"+2": 0, "+1": 1, "0": 0}, "capture_of_a_carrier": {"charge_before": 1, "captures": "electron", "zero_phonon_line_eV": 4.3, "relaxation_energy_eV": 1.25, "mean_phonon_energy_meV": 68, "huang_rhys_factor": 18.4, "classical_barrier_to_nonradiative_capture_eV": 1.86, "emission_peak_if_radiative_eV": 3.05, "emission_width_at_300_K_eV": 0.74}}, "structure": {"cell": {"a": 16.746, "b": 5.24, "c": 8.133, "beta": 115.98}, "sites": [["Sr", "4e", 0, 0.6796, 0.25], ["Sn", "4c", 0.25, 0.25, 0], ["P", "8f", 0.1416, 0.2383, 0.258], ["O", "8f", 0.0513, 0.2801, 0.1012], ["O", "8f", 0.1416, 0.0197, 0.8544], ["O", "8f", 0.1584, 0.459, 0.3983], ["O", "8f", 0.2209, 0.2297, 0.2127]], "relaxed_in": "r²SCAN", "starting_structure": "a measured one from the Crystallography Open Database"}, "ground_state": {"method": "r²SCAN", "program": "our DFT code", "energy_above_hull_meV_per_atom": 0, "magnetic_order": "none"}, "notes_on_the_results": {"notes": ["Aligned by the mean electrostatic potential, HSE06's valence-band top lies 0.84 eV below r²SCAN's, and its conduction-band bottom 0.30 eV above r²SCAN's, whose gap is 4.69 eV with the supercell's settings. These values leave out spin–orbit coupling, which hardly changes the ground state's gap. Unless it is said below, a deep level stays put while those edges move, so its depth changes by that edge's shift.", "The formation energies and levels are from single points in our DFT code with r²SCAN, at the same k-point, on the structures that VASP relaxed: the perfect cell's and the defect's at charges of +2, +1 and 0. The elements' energies are our DFT code's too, as the chemical potentials are. The structures, the spins, the orbitals that decide which states count and the relaxation that follows a capture are VASP's. So are r²SCAN's own gap and band edges above, and the energy by which the perfect crystal traps a carrier, which therefore compares only roughly with the energies here.", "At a charge of +2, it has 6 O at 2.06 to 2.28 Å, where Sr had 8 O at 2.61 to 2.74 Å (of which 2 O are now 3.08 to 3.23 Å away), and lies 0.4 Å off the site, and 4 O atoms have moved 0.6 to 0.7 Å off their sites. At a charge of +1, with one unpaired electron and 50% of the atoms' spin on one Sn, it has 7 O at 2.17 to 2.76 Å, where Sr had 8 O at 2.61 to 2.74 Å (of which 1 O is now 2.90 Å away), and lies 0.4 Å off the site. At a charge of 0, it has 8 O at 2.42 to 2.86 Å, where Sr had 8 O at 2.61 to 2.74 Å.", "At a charge of +1 the defect can capture an electron from the conduction-band bottom, which frees 4.30 eV. The atoms then move, by 3.9 amu^½ Å in mass-weighted distance, and give 1.25 eV to phonons, so the emission peaks at 3.05 eV. Of that relaxation, 0.36 eV is the correction for the cell's size, mostly for the ions' polarisation beyond it. The motion and its forces are only those within the cell. By the forces that set off that motion, the phonons' mean energy is 68 meV, and so the Huang–Rhys factor is 18. That makes the band 0.69 eV wide at half its height in the cold, and 0.74 eV at 300 K. The two states' parabolas cross 1.9 eV up, which is the classical barrier to capture without light. Any error in HSE06's gap passes into these energies. Stiff modes rule the phonons' mean energy, so the Huang–Rhys factor is a lower bound. The electron is taken from its band's edge, though by this method it first traps itself in this crystal, by 1.01 eV, which would lower the zero-phonon line by as much. In our tests in GaN, this method's emission peaks were 0.15 to 0.9 eV too low.", "No run was made at a negative charge, since the search stops where PBEsol shows no level of the defect's own for more electrons, so such a state isn't ruled out.", "O₂ is taken as no richer than at 1000 K and 1 bar, and all else is at 0 K. With the Fermi level less than 1.28 eV above the valence-band top its energy is below zero, so it would form until it had pushed the Fermi level back.", "The charge +1 is stable by only 0.01 eV, which is within this method's error, so it may not be stable at all. Only the nearest neighbours are listed, so longer bonds may be left out. HSE06 often makes so wide a gap too narrow, by a few tenths of an eV or, in the widest, by over 2 eV, so levels may lie further from one edge or both than is given, and one just inside the true gap may be missed. The edges' error also passes into the formation energies of charged states, and of those with a shallow or localised carrier."]}, "run_times": {"this_property": ["Our DFT code, r²SCAN single point (24 atoms, 36 k-points): 17 s on 4 vCPUs (AMD EPYC).", "Our DFT code, HSE06 single point (24 atoms, 16 k-points): 40 s on 16 vCPUs (AMD EPYC).", "Our DFT code, r²SCAN single point with band energies (24 atoms, 72 k-points, bands at 4 k-points): 8 s on 16 vCPUs (AMD EPYC).", "Our DFT code, r²SCAN DFPT Γ-point phonons, permittivity and Born charges with their ground state (24 atoms, 36 k-points, further k-points of its own for the field's response): 44 s on 16 vCPUs (AMD EPYC).", "pydefect, finite-size charge corrections, 10 runs: 2 to 6 s each on 4 vCPUs (Intel Xeon), summing to 32 s.", "Our DFT code, r²SCAN single point, 4 runs (96 atoms, 1 k-point): from 36 s (charged cell) to 83 s (spin-polarised, charged cell) on 4 vCPUs (Intel Xeon), summing to 3.5 min.", "Its runs, timed or not, include those on the perfect crystal, and any on an element, but not those behind its hull of competing phases."]}}